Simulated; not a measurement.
{"formula": "Sc6NiZn5", "space_group": "Cmmm", "property": "Bader charges", "method": {"name": "r²SCAN, with Bader's analysis of the density", "program": "our DFT code", "known_error": "In our tests on over 100 crystals, our DFT code's and VASP's mean charges of an element differed by 0.01 e in the median, and by about 0.3 e at most, in perchlorates, where our DFT code's match a calculation with all the electrons."}, "notes": ["A Bader charge is not an oxidation state: in a salt it's usually smaller, and in an alloy it also counts how the atoms share the space.", "Our own script averages the atoms' charges, and gives any maximum of the density on a bond between two like atoms of a non-metal or metalloid to those atoms.", "Electrons between the atoms, as in an electride, count as an atom's unless the density has a maximum there."], "structure": {"cell": {"a": 4.666, "b": 13.962, "c": 6.614}, "sites": [["Sc", "4k", 0, 0, 0.2401], ["Sc", "8n", 0, 0.3381, 0.2444], ["Ni", "2b", 0.5, 0, 0], ["Zn", "2c", 0.5, 0, 0.5], ["Zn", "4i", 0, 0.171, 0], ["Zn", "4j", 0, 0.169, 0.5]], "relaxed_in": "r²SCAN", "starting_structure": "a calculated one from the Alexandria database"}, "values": {"mean_charges_e": {"Sc": 1.46, "Ni": -1.84, "Zn": -1.38}, "mean_basin_volumes_Å3": {"Sc": 12.0, "Ni": 24.3, "Zn": 23.8}}, "ground_state": {"method": "r²SCAN", "program": "our DFT code", "energy_above_hull_meV_per_atom": 6, "magnetic_order": "none"}, "run_times": {"this_property": ["Our DFT code, r²SCAN single point with Bader charges (12 atoms, 432 k-points): 18 s on 16 vCPUs (AMD EPYC)."]}}